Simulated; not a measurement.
{"formula": "WNiB2", "space_group": "Pnma", "property": "Bader charges", "method": {"name": "r²SCAN, with Bader's analysis of the density", "program": "our DFT code", "known_error": "In our tests on over 100 crystals, our DFT code's and VASP's mean charges of an element differed by 0.01 e in the median, and by about 0.3 e at most, in perchlorates, where our DFT code's match a calculation with all the electrons."}, "notes": ["Sites are numbered by element in the order of the structure's list, and are given only where an element's atoms differ by 0.05 e or more.", "A Bader charge is not an oxidation state: in a salt it's usually smaller, and in an alloy it also counts how the atoms share the space.", "Our own script averages the atoms' charges, and gives any maximum of the density on a bond between two like atoms of a non-metal or metalloid to those atoms.", "Electrons between the atoms, as in an electride, count as an atom's unless the density has a maximum there.", "The values leave out spin–orbit coupling."], "values": {"mean_charges_e": {"W": 1.18, "Ni": -0.1, "B": -0.54}, "charges_of_unlike_sites_e": {"B1": -0.5, "B2": -0.58}, "mean_basin_volumes_Å3": {"W": 12.2, "Ni": 9.5, "B": 7.3}}, "structure": {"cell": {"a": 5.998, "b": 3.053, "c": 7.936}, "sites": [["W", "4c", 0.1264, 0.25, 0.1249], ["Ni", "4c", 0.0038, 0.25, 0.6187], ["B", "4c", 0.1746, 0.25, 0.8294], ["B", "4c", 0.2362, 0.25, 0.4214]], "relaxed_in": "r²SCAN", "starting_structure": "a calculated one from the Alexandria database"}, "ground_state": {"method": "r²SCAN", "program": "our DFT code", "energy_above_hull_meV_per_atom": 32, "magnetic_order": "none"}, "run_times": {"this_property": ["Our DFT code, r²SCAN single point with Bader charges (16 atoms, 630 k-points): 22 s on 16 vCPUs (AMD EPYC)."]}}